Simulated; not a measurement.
{"formula": "VCo2Pt6", "space_group": "C2/m", "property": "orbital make-up of the electronic states", "method": {"name": "r²SCAN, with Löwdin's projections of the states", "program": "our DFT code", "known_error": "In our tests on 61 crystals, our DFT code and VASP agreed within 0.05 eV on a centre and 1 point on a share nine times in ten, but another choice of orbitals often changes a share by 10 to 60% of itself, and typically moves a centre by 0.1 eV, or by 0.3 for an early metal's d and 0.7 for a metal's p."}, "notes": ["Our DFT code projects the states on free atoms' orbitals, made orthogonal by Löwdin's method, and our own script averages over energy, so counts and shares are approximate.", "A shell's centre is the mean energy of the middle 80% of its filled states, over all its element's atoms, and its marks are the means around their 10% and 90% points. Its count includes its share of the bonds, so a formally empty shell has one too.", "Energies are from the Fermi level, and states are counted down to −12 eV, or −17 for V 3d. A shell may have gaps between its marks, so its centre is a mean and needn't be a level. Weight in a distant band can pull a mark far out, and the centre too.", "Densities of states are of both spins, and are converged to about 5%, except beside narrow peaks and in dips. Those at the Fermi level are averaged over about 0.1 eV, so beside a steep edge they take in its tail.", "The rest of the states lies in shells that aren't named, such as most elements' outer s, or in no orbital, as between the atoms. Most metals' empty p shells aren't projected on, so their neighbours' counts and shares take in part of that weight.", "These states are calculated without spin–orbit coupling, which would split Pt 5d.", "The remaining notes are on the crystal's structure and ground state.", "r²SCAN puts the magnetic metals Cr, Fe and Co too low in energy beside many of their compounds, so one that has been made can seem unstable, most of all where that element is among its competing phases.", "r²SCAN can give a metal moments that are too large, or that the real one lacks, and can choose the wrong order."], "caution": "The crystal's structure or ground state is in some doubt; see the notes after the results.", "structure": {"cell": {"a": 8.557, "b": 3.851, "c": 8.192, "beta": 108.46}, "sites": [["V", "2a", 0, 0, 0], ["Co", "4i", 0.3349, 0, 0.7771], ["Pt", "4i", 0.0006, 0, 0.6815], ["Pt", "4i", 0.3329, 0, 0.444], ["Pt", "4i", 0.3372, 0, 0.1022]], "relaxed_in": "r²SCAN", "starting_structure": "a calculated one from the Alexandria database"}, "values": {"filled_shells": {"V 3d": {"electrons_per_atom": 3.8, "centre_eV": -2.53, "lower_mark_eV": -5.7, "upper_mark_eV": -0.4}, "Co 3d": {"electrons_per_atom": 7.6, "centre_eV": -2.67, "lower_mark_eV": -5.1, "upper_mark_eV": -0.6}, "Pt 5d": {"electrons_per_atom": 8.9, "centre_eV": -3.86, "lower_mark_eV": -6.3, "upper_mark_eV": -1.2}}, "states_at_the_fermi_level_per_eV_per_atom": 0.76, "mean_states_per_eV_per_atom_in_ranges_from_the_fermi_level": {"−1.5 to 0 eV": 0.99, "−0.3 to 0 eV": 0.79, "0 to 0.3 eV": 0.84, "0 to 1.5 eV": 0.9}, "shares_at_the_fermi_level_percent": {"Pt 5d": 45, "Co 3d": 29, "V 3d": 15, "the rest": 10}, "states_at_the_fermi_level_per_eV_per_atom_of_its_element": {"V 3d": 1.05, "Co 3d": 1.0, "Pt 5d": 0.52}}, "ground_state": {"method": "r²SCAN", "program": "our DFT code", "energy_above_hull_meV_per_atom": 65, "magnetic_order": "ferrimagnetic"}, "notes_on_the_results": {"notes": ["Within 1.5 eV of the Fermi level the density of states, per eV and atom and averaged over about 0.1 eV, is highest (1.41) at −1.45 eV. Within 1.5 eV of the Fermi level it is lowest (0.54) at the upper end of that range.", "The remaining notes are on the crystal's structure and ground state.", "The crystal lies 65 meV per atom above another structure of this formula, one built by analogy with a form of Co₂NiPt₆, in space group Fmmm."]}, "run_times": {"this_property": ["Our DFT code, r²SCAN single point with density of states (9 atoms, 10×10×10 k-mesh, 19×19×19 k-mesh for the density of states, spin-polarised): 7.8 min on 16 vCPUs (Intel Xeon)."]}}